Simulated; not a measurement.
{"formula": "SrZnSb", "space_group": "C2/m", "property": "phonon spectrum", "method": {"name": "harmonic phonons by finite displacements in r²SCAN+rVV10", "program": "The DFT code for the forces and phonopy 4.13 for the interpolation, with our own scripts for the force constants and sums", "known_error": "In our tests of r²SCAN on insulators without moments, the highest optical frequency at Γ, without any longitudinal shift, was typically 1.3% from the measured one (91 crystals) and the entropy at 298 K 1.2% (62), with nine in ten within about 6 and 4%, but one soft polar mode was 30% too low."}, "notes": ["The force constants are from frozen waves at 6 distinct wavevectors, on a superlattice that is at least 9 Å across.", "The LO–TO splitting is from Born charges and ε∞ found by perturbation theory with r²SCAN.", "On a superlattice under 10 Å across the displacements may be off by 5% or more, since it has few of the long waves on which they rest.", "The sums over the modes are given whether or not the crystal survives to each temperature, and leave out anharmonicity and thermal expansion.", "An instability between the calculated wavevectors could be missed, as could a weak one to a uniform strain.", "The Debye temperature is that of a Debye spectrum with the same mean frequency, and can lie far from the usual one, which rests on the sound waves.", "The dispersion's lines are in the reciprocal axes of the conventional cell, and run from Γ up to the wave that doubles the primitive cell. A point with * is interpolated, which is least sure for the lowest branches, and can make a real mode imaginary. At ζ = 0 the longitudinal modes have their shift for that direction. On a superlattice under 10 Å across, a low mode with * can be off by half or more, as one was in our test of HfVGe.", "Wavevectors q are in the reciprocal axes of the conventional cell.", "The values leave out spin–orbit coupling.", "The remaining notes are on the crystal's structure and ground state.", "Without spin–orbit coupling, a narrow gap in r²SCAN+rVV10 of a compound of Sb, Te, Hg or Tl can be too wide as well as too narrow."], "values": {"has_imaginary_modes": false, "highest_frequency_cm-1": 192, "optical_frequencies_at_gamma_cm-1": [75, 82, 83, 86, 105, 108, 113, 117, 129, 130, 147, 156, 158, 160, 186], "frequencies_at_zone_boundary_cm-1": {"q = (0, 0, 1/2)": [20, 34, 64, 72, 81, 88, 92, 103, 104, 107, 118, 130, 136, 148, 157, 158, 158, 187], "q = (1, 0, 0)": [49, 57, 59, 76, 82, 91, 100, 107, 116, 118, 118, 127, 131, 146, 148, 155, 164, 191], "q = (1/2, 1/2, 1/2)": [52, 62, 69, 76, 84, 88, 94, 107, 109, 113, 118, 131, 138, 146, 147, 160, 166, 187], "q = (1, 0, 1/2)": [55, 66, 73, 77, 81, 89, 99, 100, 118, 119, 121, 121, 137, 148, 151, 152, 162, 192], "q = (1/2, 1/2, 0)": [64, 64, 76, 78, 78, 88, 94, 100, 102, 104, 122, 131, 140, 140, 151, 161, 162, 187]}, "dispersion_cm-1": {"(ζ, 0, 0)": {"ζ = 0": [0, 0, 0, 75, 82, 83, 91, 105, 108, 116, 117, 129, 130, 147, 158, 160, 179, 186], "ζ = 1/4*": [12, 16, 32, 76, 81, 82, 92, 104, 110, 116, 118, 127, 132, 146, 159, 159, 176, 186], "ζ = 1/2*": [27, 32, 61, 75, 80, 83, 94, 99, 111, 118, 119, 127, 135, 146, 153, 161, 170, 188], "ζ = 3/4*": [43, 44, 68, 78, 82, 88, 94, 102, 112, 118, 122, 128, 135, 146, 146, 161, 163, 190], "ζ = 1": [49, 57, 59, 76, 82, 91, 100, 107, 116, 118, 118, 127, 131, 146, 148, 155, 164, 191]}, "(0, ζ, 0)": {"ζ = 0": [0, 0, 0, 75, 82, 83, 86, 105, 108, 113, 126, 129, 130, 156, 158, 160, 167, 186], "ζ = 1/4*": [35, 42, 58, 76, 77, 82, 91, 105, 106, 113, 118, 129, 135, 148, 151, 163, 168, 187], "ζ = 1/2*": [59, 69, 73, 77, 82, 84, 98, 102, 104, 104, 123, 130, 133, 147, 147, 162, 162, 187], "ζ = 3/4*": [57, 62, 63, 79, 88, 91, 101, 105, 110, 112, 121, 129, 134, 142, 150, 156, 160, 188], "ζ = 1": [49, 57, 59, 76, 82, 91, 100, 107, 116, 118, 118, 127, 131, 146, 148, 155, 164, 191]}, "(0, 0, ζ)": {"ζ = 0": [0, 0, 0, 75, 82, 83, 87, 105, 108, 117, 127, 130, 139, 147, 157, 158, 160, 186], "ζ = 1/8*": [8, 12, 22, 73, 82, 84, 89, 105, 107, 118, 124, 131, 138, 147, 157, 158, 160, 186], "ζ = 1/4*": [14, 23, 44, 70, 82, 87, 91, 104, 105, 118, 118, 131, 137, 147, 157, 157, 159, 186], "ζ = 3/8*": [18, 31, 62, 66, 81, 90, 91, 103, 104, 111, 118, 130, 136, 148, 157, 157, 159, 187], "ζ = 1/2": [20, 34, 64, 72, 81, 88, 92, 103, 104, 107, 118, 130, 136, 148, 157, 158, 158, 187]}}, "density_of_states": {"bin_width_cm-1": 10, "percent_of_modes": [0, 0, 1, 1, 2, 4, 6, 9, 8, 8, 11, 8, 7, 6, 7, 6, 8, 0, 5, 0]}, "mean_frequency_cm-1": 112, "mean_frequency_by_element_cm-1": {"Sr": 110, "Zn": 122, "Sb": 106}, "debye_temperature_of_the_mean_frequency_K": 216, "widest_gap_cm-1": 7, "branch_groups": [{"branches": 17, "range_cm-1": [0, 179], "kinetic_energy_percent": {"Sr": 35, "Sb": 35, "Zn": 30}}, {"branches": 1, "range_cm-1": [186, 192], "kinetic_energy_percent": {"Zn": 86}}], "zero_point_energy_meV_per_atom": 20.9, "vibrational_free_energy_meV_per_atom": {"50 K": 20, "100 K": 14, "200 K": -13, "298 K": -52, "600 K": -214, "1000 K": -489}, "vibrational_entropy_J_per_K_mol_atoms": {"50 K": 6.3, "100 K": 17.5, "200 K": 32.8, "298 K": 42.3, "600 K": 59.5, "1000 K": 72.2}, "isochoric_heat_capacity_J_per_K_mol_atoms": {"50 K": 11.8, "100 K": 19.9, "200 K": 23.5, "298 K": 24.3, "600 K": 24.8, "1000 K": 24.9}, "isochoric_specific_heat_at_298_K_J_per_g_K": 0.265, "mean_on_site_force_constant_N_per_m": {"Sr": 68, "Zn": 64, "Sb": 90}, "rms_displacement_along_one_axis_at_298_K_Å": {"Sr": 0.109, "Zn": 0.117, "Sb": 0.1}, "rms_displacement_along_one_axis_at_0_K_Å": {"Sr": 0.045, "Zn": 0.05, "Sb": 0.04}, "rms_displacement_by_axis_at_298_K_Å": {"Sr": {"a": 0.096, "b": 0.117, "c": 0.112}, "Zn": {"a": 0.11, "b": 0.113, "c": 0.124}, "Sb": {"a": 0.091, "b": 0.104, "c": 0.105}}}, "structure": {"cell": {"a": 11.036, "b": 4.645, "c": 6.903, "beta": 99.2}, "sites": [["Sr", "4i", 0.122, 0, 0.2694], ["Zn", "4i", 0.3976, 0, 0.0644], ["Sb", "4i", 0.1731, 0, 0.7631]], "relaxed_in": "r²SCAN+rVV10", "starting_structure": "a calculated one from the Alexandria database"}, "ground_state": {"method": "r²SCAN+rVV10", "program": "dft", "energy_above_hull_meV_per_atom": 90, "magnetic_order": "none"}, "notes_on_the_results": {"notes": ["The optical frequencies at Γ are without the shift of the longitudinal modes, which takes none above the highest.", "The zone's boundary is listed only where a wave doubles the cell. The softest mode there has 44% of its kinetic energy on Sb, 30% on Sr and 26% on Zn, and moves the atoms mostly along b."]}, "run_times": {"this_property": ["r²SCAN+rVV10 single point (6 atoms, 360 k-points): 33 s on 4 vCPUs (AMD EPYC).", "r²SCAN+rVV10 single point, 48 runs: from 17 s (6 atoms, 360 k-points) to 69 s (12 atoms, 180 k-points) on 16 vCPUs, summing to 25 min.", "r²SCAN DFPT permittivity and Born charges with their ground state (6 atoms, 240 k-points, further k-points of its own for the field's response): 57 s on 16 vCPUs (AMD EPYC).", "phonopy, phonon spectrum and thermal properties from given force constants (6 atoms): 2 s on 4 vCPUs (Intel Xeon).", "phonopy, phonon density of states from given force constants (6 atoms): 2 s on 4 vCPUs (Intel Xeon).", "phonopy, phonon dispersion from given force constants (6 atoms): 1 s on 4 vCPUs (Intel Xeon).", "Together these used 6.8 vCPU-hours."]}}